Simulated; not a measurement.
{"fragment": "CoCp(CO)2", "formula": "CoC7H5O2", "covered_by": "Co*, 9 in the cell, or 6.1 a nm²", "abbreviations": {"Cp": "cyclopentadienyl, C5H5"}, "face": "CoSi₂(111)", "about": "Part of a network of reactions for the thermal atomic layer deposition of CoSi2 on itself. The slab was cut from the crystal at rev-vdW-DF2's lattice (a = 5.349 Å), and is 10.7 Å thick, with its lowest 50% of atoms held and Si outermost. In rev-vdW-DF2 it had the lowest surface energy of 18 endings of 9 low-index faces that aren't polar, each in its smallest cell, at chemical potentials midway between those of the film's equilibria with its two neighbouring solids. In rev-vdW-DF2's tests of this slab with Cl, CO and an adatom, a finer k-mesh than the energies' moved an energy of adsorption by up to 0.02 eV (1.6%), a wider cell (where the site was the same) by 0.01 eV (1.2%), and more held layers by 0.09 eV (7.5%), where the percentages are of those energies' mean size.", "method": "Plane-wave PAW DFT in our DFT code. rev-vdW-DF2 made the structures and vibrations, from starts that learned potentials proposed, and r²SCAN+rVV10, optB88-vdW and RPBE are single points on those structures. optB88-vdW is close kin to rev-vdW-DF2, so their agreement shows little. RPBE has no dispersion, so it binds large fragments too weakly, to the slab and to each other. A star marks what is adsorbed. Energies are electronic, with no zero-point energy unless they say so. PET-MAD ran with D3 dispersion. The slab is Co48Si96, with its lowest 72 atoms held, in a cell of 1.49 nm² by 30 Å, with a dipole correction. Its k-mesh is 2×2 shifted for structures and 3×3 shifted for energies, which are extrapolated from a Gaussian smearing of 0.2 eV. Each energy had a search for lower electronic states. rev-vdW-DF2's also tested for a magnet, and the other methods have spin only where it found one. But r²SCAN+rVV10, which favours magnets, was tried with spin on this layer in any case. In a bond or a structure the slab's atoms are marked (s) and the layer's (l), and z is from the slab's highest atom under the layer alone. Atoms count as bonded within 1.22 times the sum of their covalent radii plus 0.1 Å, and hollows of different stacking aren't told apart. Wavenumbers are with the slab held still, so by the reduced mass the stretch of a bond to one of its atoms is too low, by up to about half where that atom is much the lighter. The layer is held still too, so the stretch of a heavy atom's bond to one of its light atoms can be several times too low. The layer serves as the surface. Its atoms stay near their places in the lowest arrangement found in which all touch the slab, and none of the slab's moves by over about 1.8 Å. Each energy is taken against that layer alone. Whatever the equation names is added to the whole layer. Whether such a layer would form, or last at a process's temperature, isn't tested here.", "the_layer_alone_in_rev-vdW-DF2": {"copies_by_their_bonds": {"Co to 3 Co and 4 Si": 9}}, "known_errors": ["Against 9 binding energies of H, O and small molecules on Ru, Rh and Ir, derived from measurements, the mean absolute error was 0.33 eV (29% of the mean size) in rev-vdW-DF2, 0.49 (43%) in r²SCAN+rVV10, 0.33 (29%) in optB88-vdW and 0.29 (25%) in RPBE. In rev-vdW-DF2, all of them were too strong. RPBE's error is mostly that of NH₃ and two alkanes, which it binds too weakly or not at all. In rev-vdW-DF2, 7 differences between them of over 0.2 eV (0.61 on average) were 25% off, and 100% had the right sign. So rev-vdW-DF2 missed our pass mark (0.2 eV and 25%, with differences under 50% off and 85% right in sign). Trends between faces are barely tested. No measured case had a halogen, a precursor or a large ligand, or was on Mo or a compound.", "In all 26 whole reactions that were checked against tabulated enthalpies (of metal halides, carbonyls and RuO₄), all four methods put the way from the gaseous precursor to the film too far uphill, by a mean 1.6 to 1.9 eV a molecule (47% to 57% of the mean size). Their spread doesn't show this error, and how it's shared among the steps is unknown.", "That check is of clean faces. Among spectators only two values were checked, water's binding among O on Ru and CO's barrier to burning among O on Rh (with 0.44 of a layer, against the measured 0.5), and the mean absolute error was 0.18 eV (20% of the mean size) in rev-vdW-DF2, 0.33 (37%) in r²SCAN+rVV10, 0.18 (21%) in optB88-vdW and 0.27 (30%) in RPBE. These are too few for a pass.", "A lower arrangement may exist. A fragment that is no step's reactant has seldom had such a start.", "Of 161 random states and tops on covered faces, a search twice as long from another seed found one lower by over 0.1 eV for 29 (18%), by 1.12 eV at most, and only a higher one for 25. It found one for 1 of the 2 that had none.", "In 14 random cases with no spin in the narrower cells, VASP's r²SCAN+rVV10 gave the saddles' heights over their two ends within 0.008 eV of this program's on average (1.0% of their mean size), and 0.04 eV at worst."], "search": "The learned potential PET-MAD relaxed 112 starts, and then 96 changes to the lowest. The starts brought the free molecule down onto the layer, and as that could bond its centre to the surface, 72 more were docked. Another learned potential relaxed the lowest again, with more starts. DFT relaxed 4 of the proposed structures.", "reaction": "CoCp(CO)2(g) → CoCp(CO)2*", "its_energy_eV": {"covered": {"rev-vdW-DF2": -3.13, "r²SCAN+rVV10": -2.96, "optB88-vdW": -3.04, "RPBE": -1.33, "range": "1.80 eV, 69% of their mean size (0.17 eV without RPBE)", "signs": "agree"}, "clean": {"rev-vdW-DF2": -1.32, "r²SCAN+rVV10": -1.62, "optB88-vdW": -1.33, "RPBE": 0.05}}, "rise_from_the_clean_face_eV": {"rev-vdW-DF2": -1.81, "r²SCAN+rVV10": -1.33, "optB88-vdW": -1.72, "RPBE": -1.38, "range": "0.48 eV, 31% of their mean size (0.48 eV without RPBE)", "signs": "agree"}, "in_rev-vdW-DF2": {"bonded": "Co to 4 Co; C to 1 Co (×4)", "bonded_on_the_clean_face": "Co to 1 Co and 1 Si; C to 1 Co", "bonds_to_the_slab_Å": {"Co1–Co(l)": [2.46, 2.46, 2.6], "Co1–Co(s)": [2.78], "C6–Co(l)": [2.08], "C8–Co(l)": [2.08], "C12–Co(l)": [1.84], "C14–Co(l)": [1.83]}, "own_bonds_Å": {"Co1–C2": 1.99, "Co1–C4": 2.17, "C2–C4": 1.43, "C4–C6": 1.47, "C6–C8": 1.43, "Co1–C10": 2.16, "C2–C10": 1.43, "C8–C10": 1.47, "Co1–C12": 1.96, "C12–O13": 1.18, "Co1–C14": 1.97, "C14–O15": 1.18}, "bader_charge_e": -0.4, "bader_charges_e": {"Co1": 0.49, "C2": -0.08, "C4": -0.1, "C6": -0.12, "C8": -0.12, "C10": -0.1, "C12": 0.74, "O13": -1.1, "C14": 0.74, "O15": -1.1}, "work_function_eV": {"the_layer_alone": 4.77, "with_it": 4.79}, "wavenumbers_cm-1": "50 69 89 104 120 142 161 180 219 239 266 283 287 312 391 411 444 465 473 560 598 744 746 785 819 826 866 898 954 983 1019 1044 1073 1235 1299 1307 1362 1396 1802 1831 3088 3098 3119 3123 3140", "structure_Å": "Co1 0.00 0.00 1.67; C2 -0.32 0.57 3.55; H3 0.08 -0.14 4.27; C4 0.34 1.70 2.98; H5 1.37 1.99 3.18; C6 -0.65 2.57 2.34; H7 -0.53 3.66 2.32; C8 -1.89 1.86 2.34; H9 -2.88 2.31 2.33; C10 -1.63 0.56 2.98; H11 -2.40 -0.17 3.19; C12 1.87 -0.42 2.07; O13 2.43 -0.78 3.04; C14 -0.59 -1.83 2.07; O15 -0.56 -2.49 3.05; Co(s) -0.08 0.14 -1.11; Co(l) -1.11 -1.73 0.32; Co(l) 2.05 0.09 0.31; Co(l) -1.14 1.97 0.41"}, "doubts": ["Some of these results are doubtful; see the notes after them."], "notes_on_the_results": {"doubts": ["CoCp(CO)2* has a moment in r²SCAN+rVV10 that differs from rev-vdW-DF2's by over 2 μB, so that energy may include the slab's own magnetism.", "In rev-vdW-DF2 1 of 4 starts of CoCp(CO)2* didn't stay as they were. The lowest of those became CoCp(CO)* + CO*, 0.15 eV above the given state, which may be short-lived.", "On PET-MAD 31 of 112 starts of CoCp(CO)2* broke up, so it may split as it lands. Its state is only the lowest that stayed whole.", "The layer alone has a moment in r²SCAN+rVV10 that differs from rev-vdW-DF2's by over 2 μB, so that energy may include the slab's own magnetism."]}, "run_times": ["a search for a fragment's layers with the learned potential PET-MAD (179 atoms): 6,278 s on 16 vCPUs (AMD EPYC).", "anneals by molecular dynamics, and relaxations with a learned potential, and not DFT (153 atoms): 101 s on one shared H100.", "relaxations with a learned potential, and not DFT, 2 runs (153 to 168 atoms): 1 to 49 s each on one shared H100.", "rev-vdW-DF2 relaxation of a slab in our DFT code, 8 runs (153 to 168 atoms): 255 to 2,986 s each on 16 vCPUs (AMD EPYC, Intel Xeon).", "rev-vdW-DF2 single point on a slab in our DFT code, with a search for lower electronic states, 3 runs (153 atoms): 82 to 1,539 s each on 16 vCPUs (AMD EPYC, Intel Xeon).", "a search for a fragment's poses with the learned potential PET-MAD (168 atoms): 4,061 s on 16 vCPUs (Intel Xeon).", "r²SCAN+rVV10 single point on a slab in our DFT code, with a search for lower electronic states, 2 runs (153 to 168 atoms): 297 to 629 s each on 16 vCPUs (AMD EPYC, Intel Xeon).", "optB88-vdW single point on a slab in our DFT code, with a search for lower electronic states, 2 runs (153 to 168 atoms): 157 to 361 s each on 16 vCPUs (Intel Xeon).", "RPBE single point on a slab in our DFT code, with a search for lower electronic states, 2 runs (153 to 168 atoms): 190 to 279 s each on 16 vCPUs (Intel Xeon).", "r²SCAN+rVV10 single point on a slab in our DFT code, with a search for lower electronic states, 2 runs (153 to 168 atoms): 686 to 2,373 s each on 32 vCPUs (AMD EPYC, Intel Xeon).", "a run of our DFT code that needed more memory (168 atoms): 1,109 s on 16 vCPUs (Intel Xeon).", "rev-vdW-DF2 single point on a slab in our DFT code, with a search for lower electronic states (168 atoms): 366 s on 32 vCPUs (AMD EPYC).", "rev-vdW-DF2 force constants of an adsorbate by finite differences in our DFT code, 3 runs (168 atoms): 1,980 to 3,072 s each on 16 vCPUs (Intel Xeon)."]}